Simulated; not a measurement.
{"formula": "CuNiAuO4", "space_group": "Imma", "property": "relaxed structure and formation energy", "method": {"name": "r²SCAN+U (U = 2.4 eV on Ni)", "program": "our DFT code", "known_error": "On oxides and halides with a U in our tests, it missed measured formation enthalpies by 0.03 eV per atom and volumes by 1% on average. Its competing phases and elements may have used any of our builds. Put on one zero, their energies agreed within 0.13 meV per atom in nine of ten, but about one magnetic run in fifty ended in another state."}, "notes": ["A learned potential took the relaxation's first steps, and DFT finished it. No distortion of lower symmetry was looked for, except any that an order of spins or orbitals brings, so the crystal may be unstable against one.", "The values with spin–orbit coupling rest on a further run, with no atom moved and the spins started along c. All the others leave it out. In our tests on six compounds, our DFT code and VASP differed by 0.01 eV per atom on average in the coupling's effect on the formation energy.", "The hull is built from a list of measured and predicted phases of these elements, in the same method. Most of those were relaxed by a learned potential and then loosely by DFT, which in a few left the potential's cell as it was.", "The energies of the metals with a U, and of O₂, F₂ and Cl₂, each have a shift that is fitted to measured formation enthalpies.", "The states at the Fermi level are averaged over about 0.1 eV.", "A label such as O1 counts that element's sites, in the structure's order.", "The formation energy is relative to fcc Cu, Ni's fitted energy, fcc Au and O₂'s fitted energy.", "Our list of phases has no other structure of this formula, so none was compared.", "r²SCAN binds monovalent Cu in oxides too weakly against divalent Cu and the metal, by about 0.1 eV for each Cu atom in our test against measurement. So it makes Cu₂O unstable against CuO and Cu, though the real one is stable.", "r²SCAN+U can choose the wrong magnetic order, or give one to a crystal that really has none."], "caution": "Some of these results are doubtful; see the notes after them.", "values": {"formation_energy_eV_per_atom": -0.546, "energy_above_hull_meV_per_atom": 145, "band_gap_eV": 0.0, "states_at_fermi_level_per_eV_per_atom": 0.35, "unenhanced_sommerfeld_coefficient_mJ_per_K2_per_mol_of_atoms": 0.82, "density_g_per_cm3": 8.16, "volume_Å3_per_atom": 11.14, "magnetic_order": "ferromagnetic", "kind_of_order_is_decided_in_this_method": false, "net_moment_μB_per_formula_unit": 1.94, "formation_energy_with_spin_orbit_eV_per_atom": -0.569, "band_gap_with_spin_orbit_eV": 0.0, "states_at_fermi_level_with_spin_orbit_per_eV_per_atom": 0.33, "dimensions_of_bonding": 3, "is_polar": false, "nearest_neighbours_Å": {"Cu–O": 1.97, "Au–O": 2.03, "Ni–O": 2.04}, "neighbours": {"Cu": "4 O (2 at 1.97 and 2 at 1.98 Å) [CuO₄ tetrahedron, angles 103 to 118°]", "Ni": "6 O (4 at 2.04 and 2 at 2.12 Å) [NiO₆ octahedron, angles 86 to 94°]", "Au": "6 O (2 at 2.03 and 4 at 2.09 Å) [AuO₆ octahedron, angles 84 to 96°]", "O1": "1 Cu at 1.98 Å, 1 Au at 2.03 Å and 2 Ni at 2.04 Å", "O2": "1 Cu at 1.97 Å, 2 Au at 2.09 Å and 1 Ni at 2.12 Å"}, "shortest_distances_of_other_pairs_Å": {"Ni–Ni": 2.94, "Ni–Au": 3.02, "Au–Au": 3.12, "Cu–Au": 3.42, "Cu–Cu": 3.46, "Cu–Ni": 3.57}, "lowest_mixture_of_other_formulas": [{"formula": "Au2O3", "space_group": "Fdd2", "share_of_atoms": 0.357, "formation_energy_eV_per_atom": -0.233, "structure_is_from": "the Materials Project"}, {"formula": "Cu3O4", "space_group": "P2_1/c", "share_of_atoms": 0.333, "formation_energy_eV_per_atom": -0.753, "structure_is_by_analogy": true}, {"formula": "Ni7O8", "space_group": "Fm-3m", "share_of_atoms": 0.306, "formation_energy_eV_per_atom": -1.166, "structure_is_from": "our own calculations"}, {"formula": "O2", "share_of_atoms": 0.003}], "energy_above_that_mixture_meV_per_atom": 145}, "structure": {"cell": {"a": 5.884, "b": 6.233, "c": 8.508}, "sites": [["Cu", "4e", 0, 0.25, 0.6426], ["Ni", "4c", 0.25, 0.25, 0.25], ["Au", "4a", 0, 0, 0], ["O", "8h", 0, 0.0235, 0.2378], ["O", "8i", 0.2379, 0.25, 0.0009]], "relaxed_in": "r²SCAN+U (U = 2.4 eV on Ni)", "before_relaxation": {"source": "a calculated one from the Alexandria database", "space_group": "Imma", "cell": {"a": 5.963, "b": 6.303, "c": 8.606}, "sites": [["Cu", "4e", 0, 0.25, 0.642], ["Ni", "4c", 0.25, 0.25, 0.25], ["Au", "4a", 0, 0, 0], ["O", "8h", 0, 0.024, 0.2393], ["O", "8i", 0.2411, 0.25, 0.0015]]}}, "notes_on_the_results": {"notes": ["Another state ties with parallel spins, which are shown by convention.", "Through its 4 O, Cu shares corners with 6 Ni and 6 Au. Through its 6 O, Ni shares edges with 2 Ni and 4 Au, and corners with 6 Cu. Through its 6 O, Au shares edges with 4 Ni and 2 Au, and corners with 6 Cu.", "The magnetic order is undecided, since the lowest states are too close to rank with confidence.", "Occupations of the d shells' natural orbitals, out of 1 for each spin, with U = 2.4 eV on Ni: Ni, majority 1.00 × 3, 0.99, 0.98 and minority 1.00, 0.99 × 2, 0.18, 0.14.", "The electrons with a U may settle in several states, and this is the lowest that a search found in this cell.", "The crystal comes out as a metal with its U, which suits insulators: a U favours moments, and an order of charges or orbitals that would open a gap can be missed."]}, "run_times": {"relaxation_and_ground_state": ["The learned potential PET-OMat, first guess at the structure, which DFT may not use (14 atoms): 13 s on 4 vCPUs (AMD EPYC).", "Our DFT code, r²SCAN+U single point, 11 runs (14 atoms): from 13 s (192 k-points, light settings) to 27 s (45 k-points, spin-polarised, light settings) on 4 vCPUs (AMD EPYC), summing to 4.1 min.", "Our DFT code, r²SCAN+U single point, 11 runs (spin-polarised): from 22 s (14 atoms, 576 k-points) to 53 s (28 atoms, 288 k-points) on 16 vCPUs (AMD EPYC), summing to 6.2 min.", "Our DFT code, r²SCAN+U search for the lowest filling of the orbitals, 2 runs (14 atoms, 16 k-points, spin-polarised, light settings): 10 to 26 s each on 4 vCPUs (AMD EPYC).", "Our DFT code, r²SCAN+U relaxation (14 atoms, 288 k-points, spin-polarised, 7 steps): 33 s on 16 vCPUs (AMD EPYC).", "Our DFT code, r²SCAN+U single point with band energies, 3 runs (14 atoms, 576 k-points, spin-polarised): from 24 s (bands at 20 k-points) to 40 s (bands at 244 k-points) on 16 vCPUs (AMD EPYC), summing to 96 s.", "Our DFT code, r²SCAN+U single point with density of states (14 atoms, 5×5×5 k-mesh, 10×10×10 k-mesh for the density of states, spin-polarised): 17 s on 16 vCPUs (AMD EPYC).", "Our DFT code, r²SCAN+U+SOC single point with density of states (14 atoms, 5×5×5 k-mesh, 10×10×10 k-mesh for the density of states): 3.0 min on 16 vCPUs (AMD EPYC).", "Together these used 3.4 vCPU-hours."]}}